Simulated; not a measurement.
{"property": "binding energies and charge levels of a defect pair", "host": "wurtzite GaN", "formula": "GaN", "space_group": "P6_3mc", "defect": "Fe on a site of Ga next to Mg on a site of Ga", "symbol": "Fe_Ga–Mg_Ga", "method": "The defects' values and the gaps are calculated by DFT, and not measured. The main ones are the hybrid HSE06's, with r²SCAN's beside them where those were obtained. The program is the DFT code (and for some runs version 0.2.0), a plane-wave PAW code, at 420 eV, with one mean-value k-point in each supercell. In every functional the cell is held at r²SCAN's lattice, and the host's sites and the distances between them are r²SCAN's. At each charge r²SCAN relaxed many starts in the small cell (sites, bonds made or broken, spins and random moves), and the best of those in the main cell. HSE06 then relaxed the best few at the charges that might be stable, with further starts where a carrier might settle on one atom. Charged cells have Kumagai and Oba's correction (Phys. Rev. B 89, 195205), by our own code, with the static permittivity. Band edges are the perfect crystal's in the same functional, a hybrid's from a coarse mesh plus r²SCAN's change to a fine one, and they aren't shifted to the measured gap. As a check of the size, r²SCAN's lowest structures were relaxed again in the large cell. There is no spin–orbit coupling, dispersion term or vibrational energy. Each run's spin is collinear and fixed. Open shells with no net spin were tried only on dangling bonds in a covalent crystal, or where some moments had turned over by themselves. Holes on separate anions were mostly tried only with parallel spins, so their net spin is undecided.", "known_error": "Against 60 measured levels of pairs, most of them in Si and none a deep one in an oxide, this method's HSE06 missed by 0.09 eV on average and by at most 0.42, so close levels or spins may be in the wrong order, and 14 of the 60 came out metastable or at or beyond a band's edge. Against 18 measured binding energies HSE06 missed by 0.21 eV on average and by at most 0.74, nearly always binding too strongly. Other functionals' values weren't checked against measurements. Levels in wide-gap oxides and nitrides are probably less sure, since they move with the share of exact exchange. The large cell moved about 95% of r²SCAN's levels and bindings by 0.09 eV or less, though it tends to move a layered host's further. Searching 61 defects again, with three times the random moves, found a lower state in HSE06 for 5 of them, by 0.2 to 0.5 eV, and at 7 of 183 stable charges.", "definitions": "The two parts are nearest neighbours of their kinds of site, and an interstitial lies beside its partner or on an atom beside it. A binding energy is the separate parts' energy less the pair's, so it's positive where they attract. At a fixed charge the parts share it in the cheapest way that their counted states allow, which may leave a hole (h⁺) or an electron (e⁻) to the crystal. At a given Fermi level each has its own stable charge, and electrons come and go at that level. A neutral defect is the lowest of its neutral state and its charged ones with their carriers given to the crystal, at the band's edge or self-trapped. Each charge has the lowest sites, shape and spin that were found for it, so a level may join states on unlike sites. Levels are thermodynamic. Stable charges, structures and unlabelled values are HSE06's. A level at or just beyond an edge is of a localised state, and may lie inside the real gap, above all where HSE06's is too narrow. Another functional's values are for the same charges, from its own valence band, and may lie outside its own gap. They're left out where no such state was obtained in it, or its lowest isn't counted. A state isn't counted if a carrier has over 30% of its weight spread on the far half of the atoms, so shallow, hydrogen-like levels are missing, and such a donor or acceptor shows as charged across the gap. Nor is one in which the host breaks down at an extreme charge, by joining its anions with more holes than the parts bring or by further atoms leaving their sites, though most that have a milder charge's shape do count, as do most pairs with v_O at +2. Such states weren't searched in full. A state's energy is its cell's less the perfect cell's, with its electrons exchanged at the valence band's top and no reservoir for its atoms. Its nearest atoms are in Å from its middle. An atom's moment is the spin in its share of the cell, which can be a neighbour's dangling bond's. A small v is a vacancy.", "notes_with_values_in_HSE06_unless_they_name_another_method": [], "band_gap_eV": {"HSE06": 3.2, "r2SCAN": 2.35}, "binding_energies": {"at_fixed_charge": [{"reaction": "Fe_Ga(0) + Mg_Ga(0) → Fe_Ga–Mg_Ga(0)", "binding_eV": {"HSE06": 0.47}}, {"reaction": "Fe_Ga(0) + Mg_Ga(-1) → Fe_Ga–Mg_Ga(-1)", "binding_eV": {"HSE06": 0.04, "r2SCAN": 0.04, "r2SCAN_in_the_large_cell": 0.04}}], "by_fermi_level_in_HSE06": [{"fermi_level": "the valence band's top", "reaction": "Fe_Ga(0) + Mg_Ga(0) → Fe_Ga–Mg_Ga(0)", "binding_eV": {"HSE06": 0.47}}, {"fermi_level": "mid-gap", "reaction": "Fe_Ga(0) + Mg_Ga(-1) → Fe_Ga–Mg_Ga(-1)", "binding_eV": {"HSE06": 0.04}}, {"fermi_level": "the conduction band's bottom", "reaction": "Fe_Ga(-1) + Mg_Ga(-1) → Fe_Ga–Mg_Ga(-1) + e⁻", "binding_eV": {"HSE06": -0.4}}], "between_neutral_defects_in_HSE06": {"binding_eV": {"HSE06": 0.47}, "with_their_carriers_in_the_crystal": []}}, "stable_charges_in_HSE06": [0, -1], "charge_transition_levels": [{"transition": "(0/-1)", "above_valence_band_eV": {"HSE06": 0.56, "r2SCAN": 0.53, "r2SCAN_in_the_large_cell": 0.53}, "below_conduction_band_in_HSE06_eV": 2.64}], "parts_alone": {"Fe_Ga": {"stable_charges_in_HSE06": [0, -1], "charge_transition_levels": [{"transition": "(0/-1)", "above_valence_band_eV": {"HSE06": 2.75, "r2SCAN": 2.51, "r2SCAN_in_the_large_cell": 2.51}, "below_conduction_band_in_HSE06_eV": 0.45}]}, "Mg_Ga": {"stable_charges_in_HSE06": [0, -1], "charge_transition_levels": [{"transition": "(0/-1)", "above_valence_band_eV": {"HSE06": 0.13}, "below_conduction_band_in_HSE06_eV": 3.07}]}}, "states": [{"method": "HSE06", "charge": 2, "stable_for_fermi_levels_eV": null, "net_spin_μB": 2, "structure": "One Mg lies on a 4-fold site of Ga, with 4 N at 2.01 to 2.19 Å. One Fe lies on a 4-fold site of Ga, with 4 N at 1.71 to 1.78 Å. Those two atoms are 3.21 Å apart. Its largest moments, in μB, are 2.13 on Fe.", "energy_eV": {"HSE06": 1166.705}, "of_which_Kumagai_Oba_correction_eV": 0.582}, {"method": "HSE06", "charge": 1, "stable_for_fermi_levels_eV": null, "net_spin_μB": 3, "structure": "One Mg lies on a 4-fold site of Ga, with 4 N at 2.01 to 2.16 Å. One Fe lies on a 4-fold site of Ga, with 4 N at 1.78 to 1.88 Å. Those two atoms are 3.20 Å apart. Its largest moments, in μB, are 3.17 on Fe, -0.12 on N and -0.12 on N.", "energy_eV": {"HSE06": 1166.383}, "of_which_Kumagai_Oba_correction_eV": 0.137}, {"method": "HSE06", "charge": 0, "stable_for_fermi_levels_eV": [0.0, 0.56], "net_spin_μB": 4, "structure": "One Fe lies on a 4-fold site of Ga, with 4 N at 1.85 to 1.93 Å. One Mg lies on a 4-fold site of Ga, with 4 N at 2.02 to 2.14 Å. Those two atoms are 3.15 Å apart. Its largest moments, in μB, are 3.71 on Fe, 0.15 on N, -0.14 on N and 0.10 on N.", "energy_eV": {"HSE06": 1166.373}, "of_which_Kumagai_Oba_correction_eV": 0, "nearest_atoms": ["Fe 0.00 -0.93 -1.27", "Mg 0.00 0.93 1.27", "N 0.00 -1.09 0.57", "N -1.59 -1.83 -1.87", "N 1.59 -1.83 -1.88", "N 0.00 0.90 -1.91", "N -1.67 1.86 0.64", "N 1.67 1.86 0.64", "N 0.00 0.89 3.32"], "next_state_found": {"method": "HSE06", "higher_by_eV": {"HSE06": 0.46}, "net_spin_μB": 6, "structure": "One Fe lies on a 4-fold site of Ga, with 4 N at 1.94 to 1.98 Å. One Mg lies on a 4-fold site of Ga, with 4 N at 2.01 to 2.24 Å. Those two atoms are 3.09 Å apart. Its largest moments, in μB, are 4.12 on Fe, 0.61 on N, 0.21 on N, 0.16 on N, 0.16 on N and 0.15 on N."}}, {"method": "HSE06", "charge": -1, "stable_for_fermi_levels_eV": [0.56, 3.2], "net_spin_μB": 5, "structure": "One Fe lies on a 4-fold site of Ga, with 4 N at 1.92 to 1.98 Å. One Mg lies on a 4-fold site of Ga, with 4 N at 2.03 to 2.05 Å. Those two atoms are 3.16 Å apart. Its largest moments, in μB, are 4.11 on Fe, 0.21 on N, 0.15 on N, 0.15 on N and 0.15 on N.", "energy_eV": {"HSE06": 1166.934}, "of_which_Kumagai_Oba_correction_eV": 0.174, "nearest_atoms": ["Fe -0.80 0.46 -1.28", "Mg 0.80 -0.46 1.28", "N -0.88 0.51 0.63", "N -0.79 2.32 -1.94", "N -2.41 -0.48 -1.94", "N 0.82 -0.47 -1.92", "N 2.47 0.50 0.64", "N 0.80 -2.39 0.64", "N 0.80 -0.46 3.33"]}, {"method": "HSE06", "charge": -2, "stable_for_fermi_levels_eV": null, "net_spin_μB": 4, "structure": "One Fe lies on a 4-fold site of Ga, with 4 N at 1.97 to 2.10 Å. One Mg lies on a 4-fold site of Ga, with 4 N at 2.02 to 2.05 Å. Those two atoms are 3.11 Å apart. Its largest moments, in μB, are 3.61 on Fe.", "energy_eV": {"HSE06": 1170.172}, "of_which_Kumagai_Oba_correction_eV": 0.693}], "search": {"charges_tried": [-3, -2, -1, 0, 1, 2, 3], "r2SCAN_relaxations_in_the_small_cell": 357, "r2SCAN_relaxations_in_the_main_cell": 23, "HSE06_relaxations": 21}, "host_crystal": {"lattice": "relaxed in r²SCAN", "primitive_cell_Å": ["3.1830 0.0000 0.0000", "-1.5915 2.7566 0.0000", "0.0000 0.0000 5.1833"], "atoms_Å": ["Ga 0.0000 1.8377 0.0001", "Ga 1.5915 0.9189 2.5917", "N 0.0000 1.8377 1.9530", "N 1.5915 0.9189 4.5447"], "static_permittivity_in_r2SCAN_xx_yy_zz": [9.6, 9.6, 10.6], "supercells": {"small": {"atoms": 72, "nearest_image_Å": 9.9}, "main": {"atoms": 156, "nearest_image_Å": 12.6, "matrix": [[3, -1, 1], [-2, -3, 2], [1, -2, -2]], "k_point": [0.23, 0.27, 0.25]}, "large": {"atoms": 312, "nearest_image_Å": 16.4}}}, "run_times": ["search of many r²SCAN relaxations, four at a time, in the small cell, 10 runs (72 atoms): 707 to 2,457 s each on 16 vCPUs (AMD EPYC, Intel Xeon).", "r²SCAN relaxation, in the main cell, 28 runs: 49 to 247 s each on 8 vCPUs (AMD EPYC, Intel Xeon).", "HSE06 band edges, in the primitive cell (4 atoms): 11 s on 32 vCPUs (AMD EPYC).", "r²SCAN band edges, in the primitive cell, 2 runs (4 atoms): 6 to 9 s each on 32 vCPUs (AMD EPYC).", "HSE06 relaxation, in the main cell, 22 runs: 6 to 25 s each on one H100.", "r²SCAN relaxation, in the large cell: 58 s on 32 vCPUs (AMD EPYC).", "r²SCAN relaxation, in the large cell, 4 runs: 9 to 15 s each on one H100."]}